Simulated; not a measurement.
{"formula": "LiGa4VO8", "space_group": "C2/m", "property": "effective masses", "method": {"name": "r²SCAN+U without spin–orbit coupling or phonons, as the bare bands' conductivity masses, averaged over each edge's carriers at 300 K", "program": "The DFT code and BoltzTraP2 26.3.1"}, "notes": ["A carrier's mass is the harmonic mean over directions.", "The distance to the next band is the least at one k-point, among the states within 0.1 eV of the edge.", "The moments are held in their order, which a real crystal may have lost at 300 K. Another order, even of nearly the same energy, can halve or double a heavy mass.", "Values are capped at 50 mₑ. A heavier mass is only rough, and the interpolation's noise can make it far too light.", "These masses can depend strongly on the U, and with the same U two codes differed by a quarter in one of our tests. Real carriers in such a crystal may hop as small polarons, which are left out.", "The remaining notes are on the crystal's structure and ground state.", "In our tests on oxides, the gap in r²SCAN with a U missed measured ones by 0.5 eV on average, and was about as often too wide as too narrow.", "r²SCAN+U can choose the wrong magnetic order, or give one to a crystal that really has none."], "caution": "Some of these results are doubtful; see the notes after them.", "structure": {"cell": {"a": 9.982, "b": 5.86, "c": 5.745, "beta": 123.98}, "sites": [["Li", "2a", 0, 0, 0], ["Ga", "4e", 0.25, 0.25, 0], ["Ga", "4i", 0.3824, 0, 0.6212], ["V", "2c", 0, 0, 0.5], ["O", "4i", 0.2489, 0, 0.2297], ["O", "4i", 0.2496, 0, 0.7599], ["O", "8j", 0.0118, 0.2404, 0.7537]], "relaxed_in": "r²SCAN+U (U = 1 eV on V)", "starting_structure": "a calculated one, made by putting other elements into a structure from the Materials Project or the Crystallography Open Database and relaxing it with the learned potential PET-OMat"}, "values": {"electron_mass_mₑ": 0.54, "electron_masses_by_direction_mₑ": {"along b": 0.46, "at 2° from the normal to the ab plane": 0.52, "at 2° from a": 0.66}, "electron_density_of_states_mass_mₑ": 0.47, "effective_density_of_conduction_states_at_300_K_per_cm3": 8.1e+18, "distance_to_the_next_conduction_band_of_its_spin_eV": 0.29, "hole_mass_mₑ": 24, "hole_masses_by_direction_mₑ": {"along b": 11, "along c": 40, "normal to the bc plane": "over 50"}, "hole_density_of_states_mass_mₑ": 12, "effective_density_of_valence_states_at_300_K_per_cm3": 1.1e+21, "distance_to_the_next_valence_band_of_its_spin_eV": 0.1}, "ground_state": {"method": "r²SCAN+U", "program": "dft", "energy_above_hull_meV_per_atom": 16, "magnetic_order": "antiferromagnetic"}, "notes_on_the_results": {"notes": ["Holes: 10.6 mₑ along b, 40.3 along c and 250 normal to the bc plane, with a harmonic mean of 24.4. Their density-of-states mass, with all bands and valleys, is 12.4 mₑ. At the edge's own wavevector, the next band of its spin lies 0.25 eV lower. Among the states within 0.1 eV of the edge, that vertical distance falls to about 0.10 eV.", "The gap of these bands, 1.62 eV, is well under HSE06's, 2.86, but HSE06 can overstate the gaps of such compounds, so either may be the nearer.", "The magnetic cell is twice as large as the crystal's primitive cell. That folds the bands, so the next band can be the same one, brought from another wavevector."], "on_the_method": {"known_error": "We have no test on magnets or on bands as narrow as its holes', whose masses depend strongly on the functional and the U, and whose real carriers often hop as small polarons."}}, "run_times": {"this_property": ["r²SCAN+U single point with band energies, 6 runs (28 atoms, 150 k-points, spin-polarised): from 60 s (bands at 78 k-points) to 1.7 min (bands at 320 k-points) on 16 vCPUs (Intel Xeon), summing to 8.2 min.", "BoltzTraP2, band interpolation and Boltzmann transport (28 atoms, 8 bands, 293 irreducible k-points): 14 s on 4 vCPUs (AMD EPYC).", "Together these used 2.2 vCPU-hours."]}}